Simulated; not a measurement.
{"formula": "CoIr3Ga4", "space_group": "I4/mmm", "property": "Mössbauer parameters", "of": {"nucleus": "193Ir"}, "method": {"name": "r²SCAN", "program": "dft", "known_error": "These runs use the DFT code's usual PAW data, as the ground state did."}, "notes": ["The hyperfine field rests on the calculated magnetic order, leaves out its orbital and dipolar parts, which can be as large, and isn't given as a value. It has hardly been tested at this nucleus, and may be several times off.", "Spin–orbit coupling is left out, which can move the gradients at and beside Ir. In our tests it moved some heavy elements' by next to nothing, and Bi's in Bi₂Se₃ by over half.", "The gradients are those of the magnetic state, whose order, uneven filling of the orbitals or slight distortion can give a site a gradient or an asymmetry that the structure's symmetry forbids.", "The remaining notes are on the crystal's structure and ground state.", "r²SCAN puts the magnetic metals Cr, Fe and Co too low in energy beside many of their compounds, so one that has been made can seem unstable, most of all where that element is among its competing phases.", "r²SCAN can give a metal moments that are too large, or that the real one lacks, and can choose the wrong order."], "caution": "Some of these results are doubtful; see the notes after them.", "structure": {"cell": {"a": 4.208, "c": 12.173}, "sites": [["Co", "2a", 0, 0, 0], ["Ir", "2b", 0, 0, 0.5], ["Ir", "4e", 0, 0, 0.2478], ["Ga", "8g", 0, 0.5, 0.1214]], "relaxed_in": "r²SCAN", "starting_structure": "a calculated one from the Alexandria database"}, "values": {"sites": {"Ir1": {"isomer_shift_mm_per_s": -0.4, "quadrupole_splitting_mm_per_s": 0.87, "Vzz_1e21_V_per_m2": 5.61, "asymmetry": 0.25, "Vzz_axis": "along c", "contact_hyperfine_field_T": null}, "Ir2": {"isomer_shift_mm_per_s": -1.06, "quadrupole_splitting_mm_per_s": 0.13, "Vzz_1e21_V_per_m2": 0.81, "asymmetry": 0.15, "Vzz_axis": "along c", "contact_hyperfine_field_T": null}}, "mean_isomer_shift_mm_per_s": -0.84}, "ground_state": {"method": "r²SCAN", "program": "dft", "energy_above_hull_meV_per_atom": 35, "magnetic_order": "antiferromagnetic"}, "notes_on_the_results": {"notes": ["The parameters are for atoms at rest. Velocities are for the γ ray of 73 keV. The splitting has the sign of eQVzz, for the ground level's tabulated quadrupole moment Q of +751 mb (Stone, IAEA, INDC(NDS)-0833, 2021). A site's number counts its element's sites in the structure's order.", "At Ir1, a coarser mesh of k-points changes the quadrupole splitting by 0.07 mm/s.", "At Ir1 the calculation gives a contact hyperfine field of size 9.5 T.", "At Ir2, a coarser mesh of k-points changes the quadrupole splitting by 0.02 mm/s.", "At Ir2 the calculation gives a contact hyperfine field of size 6.5 T.", "By Löwdin's projections in the DFT code, Ir1's d orbitals hold 8.20 electrons, and dxy + dx²−y² − (dxz + dyz)/2 − dz² is +0.03, with z along the axis of Vzz; Ir2's d orbitals hold 8.14 electrons, and dxy + dx²−y² − (dxz + dyz)/2 − dz² is −0.05, with z along the axis of Vzz. These counts move charge from anions to cations, so they compare only between sites with like neighbours, and to about 0.03 electron. A positive imbalance makes Vzz more positive, but uneven p orbitals, which aren't counted, often outweigh it.", "The isomer shift is against Ir metal, from the density at the nucleus by a straight line that is fitted to the measured shifts of 7 sites. So few sites make the known error itself unsure, and five of them are complex ions, which we calculated in salts of our own choice."]}, "run_times": {"this_property": ["r²SCAN single point with electric field gradients (16 atoms, 972 k-points, spin-polarised): 80 s on 16 vCPUs (Intel Xeon).", "r²SCAN single point with electric field gradients on a coarser k-mesh as a check (16 atoms, 400 k-points, spin-polarised): 94 s on 16 vCPUs (Intel Xeon).", "r²SCAN single point (16 atoms, 400 k-points, spin-polarised): 64 s on 16 vCPUs (AMD EPYC).", "Together these used 63 vCPU-minutes."]}}